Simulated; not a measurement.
{"formula": "Ba2V2O7", "space_group": "C2/m", "property": "Seebeck coefficient against doping and temperature", "of": {"carriers": "electrons"}, "method": {"name": "Boltzmann equation at a constant relaxation time, on r²SCAN's bands with spin–orbit coupling", "program": "The DFT code and BoltzTraP2 26.3.1", "known_error": "In our only tests with gaps over 1 eV in r²SCAN, on three oxides and TiCoSb, whose gaps reach 2.2 eV, it fell short of all 14 measured coefficients, typically by a third."}, "notes": ["BoltzTraP2 interpolated the bands from 122 k-points that symmetry leaves distinct, and misses further points near the edges by about 2 meV.", "Each mass is that of one parabolic band with as many electrons and the same conductivity or Seebeck coefficient.", "The values without an axis are for grains of all orientations side by side. In so low a symmetry the axes are the conductivity's principal ones, which are found anew at each doping and temperature.", "While one sign of carrier conducts, the coefficient depends on how the relaxation time changes with energy, and not on its length. The second set of values has scattering in proportion to the density of states, which in doped crystals missed measurements by more, nearly always falling short, and sometimes had the wrong sign.", "Doping only moves the Fermi level in the static crystal's bands, which is crude at 10²¹ per cm³. Phonon drag and polarons are left out, and whether the crystal can be so doped or so heated isn't calculated.", "The remaining notes are on the crystal's structure and ground state.", "In our tests on thirteen oxides of pentavalent V, the gap in r²SCAN was from 13% narrower than the measured one to 30% wider, and more often wider."], "caution": "Some of these results are doubtful; see the notes after them.", "values": {"net_doping_per_cm3": [1e+18, 1e+19, 1e+20, 1e+21], "seebeck_coefficient_microvolt_per_K": {"300 K": [-723, -525, -328, -145], "600 K": [-794, -595, -397, -201], "900 K": [-820, -622, -424, -224]}, "seebeck_coefficient_with_scattering_by_density_of_states_microvolt_per_K": {"300 K": [-667, -469, -272, -89], "600 K": [-750, -552, -354, -160], "900 K": [-793, -595, -396, -200]}, "seebeck_coefficient_by_axis_microvolt_per_K": {"best conducting": {"300 K": [-720, -522, -325, -140], "600 K": [-790, -592, -394, -197], "900 K": [-819, -620, -422, -223]}, "second": {"300 K": [-706, -508, -311, -129], "600 K": [-779, -581, -383, -186], "900 K": [-808, -610, -412, -212]}, "third": {"300 K": [-807, -608, -409, -206], "600 K": [-836, -637, -438, -236], "900 K": [-845, -646, -448, -245]}}, "conductivity_over_relaxation_time_1e18_per_ohm_m_s": {"300 K": [0.0075, 0.075, 0.73, 6.3], "600 K": [0.0047, 0.047, 0.46, 4.2], "900 K": [0.0032, 0.032, 0.32, 3.0]}, "conductivity_over_relaxation_time_by_axis_1e18_per_ohm_m_s": {"best conducting": {"300 K": [0.013, 0.13, 1.3, 11], "600 K": [0.0078, 0.078, 0.77, 7.0], "900 K": [0.0054, 0.054, 0.53, 4.9]}, "second": {"300 K": [0.0074, 0.074, 0.72, 5.7], "600 K": [0.0041, 0.041, 0.4, 3.5], "900 K": [0.0027, 0.027, 0.26, 2.4]}, "third": {"300 K": [0.002, 0.02, 0.21, 2.4], "600 K": [0.0021, 0.021, 0.21, 2.1], "900 K": [0.0017, 0.017, 0.17, 1.6]}}, "fermi_level_above_the_conduction_band_bottom_eV": {"300 K": [-0.16, -0.1, -0.04, 0.03], "600 K": [-0.38, -0.26, -0.14, -0.02], "900 K": [-0.62, -0.44, -0.27, -0.08]}, "conductivity_mass_in_electron_masses": {"300 K": [3.8, 3.8, 3.8, 4.4], "600 K": [6.0, 6.0, 6.1, 6.7], "900 K": [8.7, 8.7, 8.7, 9.4]}, "seebeck_mass_in_electron_masses": {"300 K": [5.9, 5.9, 5.9, 5.8], "600 K": [5.1, 5.1, 5.1, 4.8], "900 K": [4.2, 4.2, 4.2, 3.9]}, "highest_power_factor_over_relaxation_time_1e10_W_per_m_K2_s": {"300 K": 14, "600 K": 17, "900 K": 15}, "doping_at_that_power_factor_per_cm3": {"300 K": 7e+20, "600 K": 1e+21, "900 K": 1e+21}, "seebeck_coefficient_at_that_power_factor_microvolt_per_K": {"300 K": -168, "600 K": -201, "900 K": -224}, "gap_of_these_bands_eV": 3.71}, "structure": {"cell": {"a": 8.005, "b": 10.128, "c": 5.053, "beta": 99.84}, "sites": [["Ba", "4g", 0, 0.2951, 0], ["V", "4i", 0.2138, 0, 0.43], ["O", "2c", 0, 0, 0.5], ["O", "4i", 0.3537, 0, 0.7186], ["O", "8j", 0.2426, 0.1368, 0.2519]], "relaxed_in": "r²SCAN", "starting_structure": "a calculated one from the Alexandria database"}, "ground_state": {"method": "r²SCAN", "program": "dft", "energy_above_hull_meV_per_atom": 64, "magnetic_order": "none"}, "notes_on_the_results": {"notes": ["The bands have a gap of 3.71 eV, against a gap of 3.71 eV without spin–orbit coupling.", "Within 0.3 eV of their bottom, the conduction bands have minima at the zone-boundary point k = (0.5, 0.5, 0) (one valley), at the zone-boundary point k = (0, 1, 0.5) (one valley, 0.03 eV higher) and at Γ (one valley, 0.07 eV higher). Here k is in the reciprocal axes of the conventional cell. Valleys with a barrier of under 15 meV between them count as one.", "The highest power factor is sought among the dopings of 10¹⁷ to 10²¹ per cm³ that give the coefficient the carriers' own sign, and leave the Fermi level within 0.5 eV of the gap. At 600 and 900 K it is still rising at one of those limits.", "The remaining notes are on the crystal's structure and ground state.", "The crystal lies 64 meV per atom above another structure of this formula, one from the Materials Project in space group P-1."]}, "run_times": {"this_property": ["r²SCAN+SOC single point with band energies, 2 runs (11 atoms, 48 k-points): 20 s (bands at 63 k-points) and 25 s (bands at 99 k-points) on 16 vCPUs (Intel Xeon).", "BoltzTraP2, band interpolation and Boltzmann transport (11 atoms, 12 bands, 122 irreducible k-points): 5 s on 4 vCPUs (Intel Xeon).", "BoltzTraP2, band interpolation and search for valleys (11 atoms, 12 bands, 122 irreducible k-points): 2 s on 4 vCPUs (Intel Xeon).", "Together these used 12 vCPU-minutes."]}}